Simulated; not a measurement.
{"formula": "Ti3Pd4Sb4", "space_group": "I-42m", "property": "second-order optical susceptibility", "method": {"name": "r²SCAN perturbation theory to third order, for the electrons at low frequency with the ions held", "program": "The DFT code, with our own scripts for the figures over directions", "known_error": "In our tests on CdTe, ZnGeP₂, GaAs and ZnO, whose gaps in r²SCAN are under 1.5 eV, the largest entries were 1.2, 1.2, 1.35 and 3.2 times those measured with infrared light (ZnO's by Zu et al., arXiv:2304.14532), and a smaller entry was far rougher."}, "notes": ["The response has local fields but no excitons, and keeps r²SCAN's own gap, which is about 0.8 eV on its k-mesh, though a mesh can miss the band edges.", "d is half of χ⁽²⁾, in Voigt's notation with x, y and z along a, b and c. Symmetry, and Kleinman's at low frequency, gives the entries that aren't listed, and all change sign in the inverted crystal.", "A powder's d is Kurtz and Perry's root mean square over orientations, which ignores phase matching. The largest d is a size, without its sign.", "A direction in square brackets is a lattice vector's.", "The values leave out spin–orbit coupling."], "caution": "The crystal's structure or ground state is in some doubt; see the notes after the results.", "structure": {"cell": {"a": 6.179, "c": 12.173}, "sites": [["Ti", "2a", 0, 0, 0], ["Ti", "4d", 0, 0.5, 0.25], ["Pd", "8i", 0.2358, 0.2358, 0.1293], ["Sb", "4c", 0, 0.5, 0], ["Sb", "4e", 0, 0, 0.2635]], "relaxed_in": "r²SCAN", "starting_structure": "a calculated one from the Open Quantum Materials Database"}, "values": {"powder_d_pm_per_V": 43.0, "largest_d_with_pump_and_harmonic_polarised_alike_pm_per_V": 58.7, "light_polarised_for_that_d": "along [221]", "d_pm_per_V": {"d14": -50.9}, "refractive_indices_for_light_polarised": {"across c": 4.509, "along c": 4.467}, "miller_ratio_pm_per_V": 0.006}, "ground_state": {"method": "r²SCAN", "program": "dft", "energy_above_hull_meV_per_atom": 0, "magnetic_order": "none"}, "notes_on_the_results": {"notes": ["Miller's ratio is the powder's d over the cube of the mean linear susceptibility. The run bounds its own numerical error at 0.11 pm/V in an entry of d.", "The remaining notes are on the crystal's structure and ground state.", "Without spin–orbit coupling, a narrow gap in r²SCAN of a compound of Sb, Te, Hg or Tl can be too wide as well as too narrow."]}, "run_times": {"this_property": ["r²SCAN DFPT Raman tensors and χ⁽²⁾ with their ground state (11 atoms, 4×4×4 k-mesh, 6×6×6 k-mesh for the density and further k-points of its own for the field's response): 3.8 min on 16 vCPUs (Intel Xeon)."]}}